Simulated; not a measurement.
{"formula": "HfRuIr2", "space_group": "P4/mmm", "property": "optical response and colour of a metal", "method": {"name": "r²SCAN", "program": "dft", "known_error": "In our tests on 21 metals, its reflectance near 633 nm missed the measured one by 4 percentage points in the median, but by 19 to 28 in copper, TiN and AuAl₂, and in an earlier test by 38 in VN."}, "notes": ["The spectrum is that of independent particles, without local fields or spin–orbit coupling. The free electrons' damping isn't calculated, but taken as 0.1 eV. The transitions between bands are smeared by 0.1 eV, and their lifetimes, which would smooth peaks and dips, are left out.", "A reflectance is a flat surface's at normal incidence, and the colour is that of its mirror reflection in daylight. They and ε are means over polarisations. The film is free-standing and has that mean ε, and the sunlight is AM1.5G. The sphere is far smaller than the wavelength, and a value for a range is a mean over photon energy. The dip is the lowest clear local minimum from 390 to 750 nm, and its place is only rough.", "The lowest plasmon is taken as the first energy at which ε₁ rises through zero with an ε₂ under 2, or under 5 if that zero is sharp. The strongest peak of energy loss can lie far higher. Over 8 eV ε₁ often grazes zero, so the plasmon can be many eV wide, and another zero could have counted. Its energy hasn't been tested against measurement."], "structure": {"cell": {"a": 3.941, "c": 3.927}, "sites": [["Hf", "1a", 0, 0, 0], ["Ru", "1c", 0.5, 0.5, 0], ["Ir", "2e", 0, 0.5, 0.5]], "relaxed_in": "r²SCAN", "starting_structure": "a calculated one from the Alexandria database"}, "values": {"unscreened_plasma_energy_of_free_electrons_eV": 6.76, "polarisation_of_plasmon_and_onset": "none, as they are those of the mean ε", "lowest_plasmon_eV": 13.92, "interband_onset_eV": null, "reflectance_percent": {"450 nm": 43, "550 nm": 56, "633 nm": 62, "650 nm": 62}, "permittivity_at_633_nm": {"ε1": -6.6, "ε2": 23}, "dip_in_reflectance": {"wavelength_nm": 440, "reflectance_percent": 43}, "interband_ε2": {"0.5 eV": 59, "0.75 eV": 49, "1 eV": 40, "1.25 eV": 40, "1.5 eV": 25, "2 eV": 22, "3 eV": 18, "5 eV": 15}, "plasmonic_quality_−ε1/ε2_at_633_nm": 0.29, "colour_CIELAB": {"L*": 80, "a*": 0, "b*": 10, "C*": 10}, "sunlight_absorbed_by_an_opaque_piece_percent": 35, "daylight_through_a_10_nm_film_percent": 23, "width_of_hyperbolic_range_eV": 0.0, "absorption_of_a_small_sphere_in_water_um2_per_um3": {"400 to 700 nm": 14, "700 to 1350 nm": 4.0}, "mean_interband_ε2_from_800_to_2500_nm": 42}, "ground_state": {"method": "r²SCAN", "program": "dft", "energy_above_hull_meV_per_atom": 62, "magnetic_order": "none"}, "notes_on_the_results": {"notes": ["The free electrons' plasma energy is 6.76 eV (6.8 across c and 6.7 along c). The mean ε₁ first rises through zero at 2.66 eV, but with an ε₂ of 14 that is too damped to count as a plasmon. The lowest zero that is sharp, or has little loss, is the plasmon at 13.92 eV.", "Up to 8 eV, the mean ε₂ of the transitions between bands has a local peak of 27 at 4.0 eV. It is already over 1 at 0.3 eV, the lowest energy that is looked at, so no onset is given. A clear window, in which it stays under 1 just above the plasmon, is looked for only where the plasmon lies under 5 eV.", "Between 0.5 and 5 eV, a small sphere of it in water absorbs with its most prominent peak at 2.68 eV, where its cross-section for each volume is 19 μm² per μm³ and ε is 1.1 + 12i for the polarisation that absorbs most. By 5 eV that cross-section has risen further, to 33. The sphere's plasmon needs ε₁ near −3.5 and a small ε₂.", "From 2.24 eV to 2.59 eV, ε₁ is negative for one polarisation and positive for another, and that is the widest of several such stretches. But to count as hyperbolic it has to be larger in size than ε₂ in both, and no such range is 0.05 eV wide. Within that stretch it comes nearest at 2.40 eV, where ε is −4.7 + 17i across c and 3.8 + 17i along c."]}, "run_times": {"this_property": ["r²SCAN single point with independent-particle optics (4 atoms, 972 k-points, 80 bands, k·p interpolation between the k-points): 58 s on 4 vCPUs (AMD EPYC)."]}}